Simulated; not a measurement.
{"formula": "Rb2Co3Se4", "space_group": "Fmmm", "property": "orbital make-up of the electronic states", "method": {"name": "r²SCAN+rVV10, with Löwdin's projections of the states", "program": "our DFT code", "known_error": "In our tests on 61 crystals, our DFT code and VASP agreed within 0.05 eV on a centre and 1 point on a share nine times in ten, but another choice of orbitals often changes a share by 10 to 60% of itself, and typically moves a centre by 0.1 eV, or by 0.3 for an early metal's d and 0.7 for a metal's p."}, "notes": ["Our DFT code projects the states on free atoms' orbitals, made orthogonal by Löwdin's method, and our own script averages over energy, so counts and shares are approximate.", "A shell's centre is the mean energy of the middle 80% of its filled states, over all its element's atoms, and its marks are the means around their 10% and 90% points. Its count includes its share of the bonds, so a formally empty shell has one too.", "Energies are from the valence-band top, and states are counted down to −12 eV, or −17 for Rb 4p and Se 4p. A shell may have gaps between its marks, so its centre is a mean and needn't be a level. Weight in a distant band can pull a mark far out, and the centre too.", "The shares of the highest filled and the lowest empty state are means over any states that are degenerate with them. Those within 0.3 eV can differ, since a flatter band nearby can outweigh that state.", "The rest of the states lies in shells that aren't named, such as most elements' outer s, or in no orbital, as between the atoms. Most metals' empty p shells aren't projected on, so their neighbours' counts and shares take in part of that weight.", "These states are calculated without spin–orbit coupling, which would split Rb 4p and Se 4p.", "The remaining notes are on the crystal's structure and ground state.", "Without a U, the gap in r²SCAN+rVV10 of a compound with moments on an open d shell can be several times too narrow.", "r²SCAN+rVV10 can choose the wrong magnetic order, or give one to a crystal that really has none."], "caution": "The crystal's structure or ground state is in some doubt; see the notes after the results.", "values": {"filled_shells": {"Rb 4p": {"electrons_per_atom": 6.0, "centre_eV": -11.4, "lower_mark_eV": -11.6, "upper_mark_eV": -11.3}, "Co 3d": {"electrons_per_atom": 7.8, "centre_eV": -1.32, "lower_mark_eV": -3.7, "upper_mark_eV": -0.2}, "Se 4p": {"electrons_per_atom": 4.7, "centre_eV": -3.39, "lower_mark_eV": -5.3, "upper_mark_eV": -1.2}}, "shares_within_0.3_eV_of_the_valence_band_top_percent": {"Co 3d": 86, "Se 4p": 8, "the rest": 6}, "shares_within_0.3_eV_of_the_conduction_band_bottom_percent": {"Co 3d": 51, "Se 4p": 37, "the rest": 12}, "shares_of_the_highest_filled_state_percent": {"Co 3d": 85, "Se 4p": 13, "the rest": 2}, "shares_of_the_lowest_empty_state_percent": {"Co 3d": 47, "Se 4p": 37, "the rest": 15}}, "structure": {"cell": {"a": 5.959, "b": 10.229, "c": 13.994}, "sites": [["Rb", "8i", 0, 0, 0.3432], ["Co", "4a", 0, 0, 0], ["Co", "8e", 0.25, 0.25, 0], ["Se", "16m", 0, 0.1669, 0.112]], "relaxed_in": "r²SCAN+rVV10", "starting_structure": "a calculated one from the Alexandria database"}, "ground_state": {"method": "r²SCAN+rVV10", "program": "our DFT code", "energy_above_hull_meV_per_atom": 67, "magnetic_order": "antiferromagnetic", "kind_of_order_is_decided_in_this_method": false}, "notes_on_the_results": {"notes": ["The highest energy at which Rb 4p holds most of the states is −11.12 eV, and the next band begins 5.15 eV above that.", "The remaining notes are on the crystal's structure and ground state.", "The crystal lies 67 meV per atom above another structure of this formula, one built by analogy with a form of Rb₂Mn₃Se₄, in space group Ibam.", "The magnetic order is undecided, since the lowest states are too close to rank with confidence.", "The gap depends on the order: in r²SCAN+rVV10 and on the same k-points, another state, with a net moment of 3.0 μB per formula unit, has a gap that is 0.15 eV narrower."]}, "run_times": {"this_property": ["Our DFT code, r²SCAN+rVV10 single point with density of states (18 atoms, 75 k-points, 484-point k-mesh for the density of states, spin-polarised): 2.2 min on 16 vCPUs (Intel Xeon)."]}}